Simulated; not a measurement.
{"subject": "A step of wet etching: the Si–N bond of Si(NH₂)₃–NH₂, attacked in water by HCl, with 3 further water molecules", "context": "The cluster is a free molecule that stands for one site of silicon nitride, with no lattice to hold it. The etchant is met in hydrochloric acid and the SC-2 clean. Clusters and etchants are crossed systematically, so this needn't be a workable etch, and one step's rate isn't a film's etch rate.", "cluster_smiles": "N[Si:1](N)(N)[NH2:2]", "etchant_smiles": "[ClH:3]", "numbered_atoms": "1 is the centre, 2 leaves it, and 3 or an atom like it attacks. Protons on N, O, S and halogens are free to move, so the names are of the starting forms.", "total_charge": 0, "method": {"search": "A learned potential (OrbMol-v2), with a correction for the solvent that we fitted to DFT, searched at random for the complexes, intermediates and saddles, with protons passing directly or by way of the other molecules. It kept only paths on which the named etchant breaks the named bond, though a water may bind the centre too, and which leave the cluster's other bonds whole. So an attack by another of the molecules, on another bond or on a capping group may be faster. Most of that search ran on a quicker network that we taught to copy the potential, which then refined the lowest. All structures are closed shells, so no path by way of radicals, or of the solid's own electrons and holes, was searched.", "structures_and_vibrations": "B3LYP-D4 in PySCF, in a C-PCM continuum of water with SMD's radii (but at least 2 Å for metals), then converged the lowest candidates, followed each saddle downhill to both its ends by relaxations in short steps, and gave the vibrations, by differences of its forces. Its basis is def2-SVP on H to F, and def2-TZVP on heavier atoms without the main groups' f functions, with diffuse functions on N, chalcogens and halogens. Every structure, vibration and energy here is from DFT or beyond. ", "energies": "Final energies are single points by PySCF, in the def2-TZVPD basis with density fitting, in SMD's continuum of water at 25 °C, with SMD18's radii for Br and I and at least 2 Å for each metal. Elements past Kr have def2's scalar-relativistic core potentials, and there is no other relativity, no spin–orbit coupling and no counterpoise correction. The second continuum is C-PCM, with 1.2 times the van der Waals radii (1.32 Å for H, and at least 2.4 Å for metals) and no surface tensions. The values in a vacuum are on the same structures. There most ions with two or more negative charges don't bind their last electrons, which only the basis holds in. CCSD(T) is a composite estimate of its basis limit in a vacuum, with ωB97M-V's solvation energy added: Hartree–Fock in quadruple zeta, MP2's correlation extrapolated from triple and quadruple zeta (both by PySCF), and Psi4's DLPNO-CCSD(T) less its local MP2 in triple zeta, with its normal cut-offs, but for a tight one on pairs and looser ones on triples. The bases are jun-cc-pV(n+d)Z for H, B to F and Al to Cl, cc-pwCVnZ for the d block, and aug-cc-pwCVnZ less its highest diffuse shell for the heavier p block, with core potentials from Cu on. The d block's outer cores and the heavier p block's d shells are correlated, and other cores are frozen. On 14 small reactions of ours, the local approximation was 0.014 eV (0.6% of their mean size) from canonical CCSD(T) on average, and at most 0.04 eV (3%), and bound every complex a little too weakly.", "charges_and_bond_orders": "Charges, Wiberg's bond orders (both in intrinsic atomic orbitals) and frontier levels are ωB97M-V's in SMD. Atoms are numbered by their lines in that point's own structure, and angles are in degrees.", "free_energies": "A free energy adds to each method's energy the zero-point and thermal terms of a rigid rotor and harmonic oscillator, with Grimme's free-rotor entropy for soft modes, at 1 mol/L. Each state is the lowest arrangement that was found for it, with no symmetry number or entropy of conformers, so values are for one bond. Changes of conformer and of hydrogen bonds, the moves of protons away from an intermediate's centre or within the reactants' and products' complexes, and a metal's uptake of water are all taken to be fast.", "barriers_and_rates": "The barrier is the largest rise in free energy along the path, from the separate reactants, their complex, or any intermediate that is reached before that rise's top. B3LYP-D4, with estimated thermal terms, judges which minima off the path are so reached. But where such a minimum seemed deep enough to raise the barrier, and its way in lay within about 30 kJ/mol of that top, ωB97M-V at 25 °C settles it for all methods. Every method's barrier is along the path that is lowest by ωB97M-V, which needn't be its own lowest. Rates are Eyring's, with no tunnelling or recrossing. The continuum is that of pure water at 25 °C at every temperature, which is a rough stand-in for a hot or concentrated bath, and its own entropy is counted in the energy. Bringing molecules together costs a gas's entropy here, so a barrier from the separate reactants probably grows too fast with temperature, by roughly 15 kJ/mol in 100 K, and these rates give no reliable activation energy. One sort of minimum off the path doesn't count towards the barrier: one with another of the molecules on its centre, if breaking the named bond from there was found to be clearly easier than returning to the path."}, "known_errors": "These calculations missed their check against measurements, in every method. On 31 measured rates of molecules in water, ωB97M-V's barriers are 13 kJ/mol (17%) off on average, which is over a hundredfold in rate. It orders 49 of 53 clearly different pairs of molecules' rates rightly, but its differences are about as far off as the measured ones are large. Against 19 etch rates of Si, Ge and their compounds, each taken as one site's barrier, it's 27 kJ/mol (30%) off, and orders only 16 of 21 clear pairs rightly, so it doesn't predict selectivities. Its 22 activation energies are 30 kJ/mol (51%) too low on average. No molecule tested an oxidation, fluoride's attack on Si, or any bond of Si or Ge but Si–O, and nothing tested HfO₂, ZrO₂, a low-k film or any III–V compound but AlN. For Si–N bonds, ωB97M-V's barriers are 38 kJ/mol (40%) too low on average against six etch rates of silicon nitride, and they wrongly make it faster than silica in dilute HF. In our own tests, three new searches in place of the one, with an earlier and less thorough way of following them up, moved 102 barriers by 4 kJ/mol (6%) on average, 13 of them by over 10, and by at most 26. Converging and vibrating the structures again in a triple-zeta basis on every atom moved 21 smaller cases' barriers by 1.2 kJ/mol (1.4%) on average, and by at most 4. The forces leave out the grid's response. Adding it, on a finer grid, moved 34 structures' free energies by 0.3 kJ/mol on average (0.4% of a typical barrier), and by at most 3.", "separate_reactants": {"about": "The zero of every level is the cluster alone at 1 mol/L, and the etchant together with its waters at 1 mol/L, each in the continuum. That leaves out the coming together of Cl⁻ and H₃O⁺ from a dilute bath, whose free energy is +22 kJ/mol by ωB97M-V at 1 mol/L, from three waters round each.", "cluster": {"centre": "Si2", "centre's_charge": 1.73, "centre's_neighbours": [{"atoms": "Si2–N5", "group": "NH₂, which leaves", "length_ang": 1.724, "bond_order": 0.8, "charge": -1.06, "hydrogen_bonds_accepted": 0}, {"atoms": "Si2–N1", "group": "NH₂", "length_ang": 1.724, "bond_order": 0.8, "charge": -1.06, "hydrogen_bonds_accepted": 0, "angle_from_the_leaving_atom": 103}, {"atoms": "Si2–N3", "group": "NH₂", "length_ang": 1.724, "bond_order": 0.8, "charge": -1.06, "hydrogen_bonds_accepted": 0, "angle_from_the_leaving_atom": 103}, {"atoms": "Si2–N4", "group": "NH₂", "length_ang": 1.724, "bond_order": 0.8, "charge": -1.06, "hydrogen_bonds_accepted": 0, "angle_from_the_leaving_atom": 123}], "highest_filled_eV": -9.204, "lowest_empty_eV": 0.841}, "etchant_with_its_waters": {"molecules": "Cl⁻ + H₃O⁺ + 2 H₂O", "highest_filled_eV": -9.665}}, "mechanism": "direct: no adduct of the new group was found to lie on the path", "lowest_path_found": [{"point": "the reactants' complex", "molecules": "SiH₉N₄⁺ + Cl⁻ + 3 H₂O", "free_energy_at_25_C_kJ_per_mol": {"ωB97M-V": -38.2, "PBE0-D3(BJ)": -41.9, "r²SCAN-D4": -36.7, "LC-ωPBE-D3(BJ)": -40.4, "CCSD(T)": -39.6, "ωB97M-V in C-PCM": -41.5}, "energy_without_thermal_terms_by_ωB97M-V_kJ_per_mol": -95.9, "centre": "Si2", "centre's_charge": 1.77, "centre's_neighbours": [{"atoms": "Si2–N5", "group": "NH₃, which leaves", "length_ang": 1.839, "bond_order": 0.55, "charge": -0.81, "hydrogen_bonds_accepted": 0}, {"atoms": "Si2–N1", "group": "NH₂", "length_ang": 1.685, "bond_order": 0.9, "charge": -1.04, "hydrogen_bonds_accepted": 0, "angle_from_the_leaving_atom": 115}, {"atoms": "Si2–N3", "group": "NH₂", "length_ang": 1.718, "bond_order": 0.8, "charge": -1.03, "hydrogen_bonds_accepted": 1, "angle_from_the_leaving_atom": 100}, {"atoms": "Si2–N4", "group": "NH₂", "length_ang": 1.698, "bond_order": 0.86, "charge": -1.05, "hydrogen_bonds_accepted": 0, "angle_from_the_leaving_atom": 101}]}, {"point": "saddle 1", "what": "Between the two ends of its descents, Si2–Cl6 forms and Si2–N5 breaks.", "unstable_mode_per_cm": "109i", "that_mode_mostly_changes": ["Si2–N5"], "free_energy_at_25_C_kJ_per_mol": {"ωB97M-V": 10.7, "PBE0-D3(BJ)": 13.7, "r²SCAN-D4": 16.2, "LC-ωPBE-D3(BJ)": 11.3, "CCSD(T)": 8.2, "ωB97M-V in C-PCM": 16.6}, "energy_without_thermal_terms_by_ωB97M-V_kJ_per_mol": -40.9, "centre": "Si2", "centre's_charge": 1.63, "centre's_neighbours": [{"atoms": "Si2–N5", "group": "NH₃, which leaves", "length_ang": 2.809, "bond_order": 0.1, "charge": -0.85, "hydrogen_bonds_accepted": 0}, {"atoms": "Si2–N1", "group": "NH₂", "length_ang": 1.727, "bond_order": 0.77, "charge": -1.01, "hydrogen_bonds_accepted": 1, "angle_from_the_leaving_atom": 84}, {"atoms": "Si2–N3", "group": "NH₂", "length_ang": 1.73, "bond_order": 0.78, "charge": -1.0, "hydrogen_bonds_accepted": 1, "angle_from_the_leaving_atom": 76}, {"atoms": "Si2–N4", "group": "NH₂", "length_ang": 1.7, "bond_order": 0.86, "charge": -1.04, "hydrogen_bonds_accepted": 0, "angle_from_the_leaving_atom": 78}, {"atoms": "Si2–Cl6", "group": "Cl", "length_ang": 2.16, "bond_order": 0.73, "charge": -0.46, "hydrogen_bonds_accepted": 0, "angle_from_the_leaving_atom": 171}]}, {"point": "the products' complex", "molecules": "SiH₈N₃OCl + NH₃ + 2 H₂O", "free_energy_at_25_C_kJ_per_mol": {"ωB97M-V": -65.6, "PBE0-D3(BJ)": -61.5, "r²SCAN-D4": -63.0, "LC-ωPBE-D3(BJ)": -66.9, "CCSD(T)": -68.7, "ωB97M-V in C-PCM": -60.1}, "energy_without_thermal_terms_by_ωB97M-V_kJ_per_mol": -125.9, "centre": "Si2", "centre's_charge": 1.69, "centre's_neighbours": [{"atoms": "Si2–N5", "group": "NH₃, which leaves", "length_ang": 5.052, "bond_order": 0, "charge": -0.84, "hydrogen_bonds_accepted": 1}, {"atoms": "Si2–N1", "group": "NH₃", "length_ang": 1.935, "bond_order": 0.46, "charge": -0.77, "hydrogen_bonds_accepted": 0}, {"atoms": "Si2–N3", "group": "NH₂", "length_ang": 1.735, "bond_order": 0.77, "charge": -1.02, "hydrogen_bonds_accepted": 1}, {"atoms": "Si2–N4", "group": "NH₂", "length_ang": 1.711, "bond_order": 0.83, "charge": -1.04, "hydrogen_bonds_accepted": 0}, {"atoms": "Si2–Cl6", "group": "Cl", "length_ang": 2.447, "bond_order": 0.45, "charge": -0.6, "hydrogen_bonds_accepted": 1}, {"atoms": "Si2–O8", "group": "OH", "length_ang": 1.667, "bond_order": 0.71, "charge": -0.92, "hydrogen_bonds_accepted": 0}]}], "barrier": {"at_25_C_kJ_per_mol": {"ωB97M-V": 48.9, "PBE0-D3(BJ)": 55.6, "r²SCAN-D4": 52.9, "LC-ωPBE-D3(BJ)": 51.7, "CCSD(T)": 47.9, "ωB97M-V in C-PCM": 58.1}, "range_over_the_methods_kJ_per_mol": 10.2, "that_range_as_percent_of_ωB97M-V's_barrier": 21, "by_ωB97M-V_it_runs": "from the reactants' complex to saddle 1", "its_parts_by_ωB97M-V_kJ_per_mol": {"energy_in_a_vacuum": 39.5, "the_continuum": 15.6, "zero_point_energy": -5.4, "thermal_enthalpy": 0.9, "minus_T_times_entropy": -1.7}, "the_same_rise_by_the_structures'_B3LYP-D4_kJ_per_mol": 63.2}, "rates": [{"celsius": 25, "barrier_by_ωB97M-V_kJ_per_mol": 48.9, "log10_of_the_rate_per_second_with_1_mol_per_L_of_etchant_with_its_parts_together": {"ωB97M-V": 4.2, "PBE0-D3(BJ)": 3.1, "r²SCAN-D4": 3.5, "LC-ωPBE-D3(BJ)": 3.7, "CCSD(T)": 4.4, "ωB97M-V in C-PCM": 2.6}}, {"celsius": 80, "barrier_by_ωB97M-V_kJ_per_mol": 48.5, "log10_of_the_rate_per_second_with_1_mol_per_L_of_etchant_with_its_parts_together": {"ωB97M-V": 5.7, "PBE0-D3(BJ)": 4.7, "r²SCAN-D4": 5.1, "LC-ωPBE-D3(BJ)": 5.3, "CCSD(T)": 5.9, "ωB97M-V in C-PCM": 4.3}}], "another_path": {"mechanism": "associative: the centre takes a new group, and the bond breaks afterwards", "points": ["the reactants' complex", {"point": "saddle 2", "what": "Between the two ends of its descents, Si2–Cl6 forms.", "unstable_mode_per_cm": "100i", "that_mode_mostly_changes": ["Si2–Cl6"], "free_energy_at_25_C_kJ_per_mol": {"ωB97M-V": -12.0, "PBE0-D3(BJ)": -11.4, "r²SCAN-D4": -7.7, "LC-ωPBE-D3(BJ)": -13.0, "CCSD(T)": -12.8, "ωB97M-V in C-PCM": -5.4}, "energy_without_thermal_terms_by_ωB97M-V_kJ_per_mol": -76.2, "centre": "Si2", "centre's_charge": 1.69, "centre's_neighbours": [{"atoms": "Si2–N5", "group": "NH₃, which leaves", "length_ang": 1.901, "bond_order": 0.5, "charge": -0.77, "hydrogen_bonds_accepted": 0}, {"atoms": "Si2–N1", "group": "NH₂", "length_ang": 1.735, "bond_order": 0.77, "charge": -1.01, "hydrogen_bonds_accepted": 1, "angle_from_the_leaving_atom": 95}, {"atoms": "Si2–N3", "group": "NH₂", "length_ang": 1.729, "bond_order": 0.79, "charge": -1.01, "hydrogen_bonds_accepted": 1, "angle_from_the_leaving_atom": 96}, {"atoms": "Si2–N4", "group": "NH₂", "length_ang": 1.706, "bond_order": 0.85, "charge": -1.04, "hydrogen_bonds_accepted": 0, "angle_from_the_leaving_atom": 95}, {"atoms": "Si2–Cl6", "group": "Cl", "length_ang": 2.762, "bond_order": 0.26, "charge": -0.72, "hydrogen_bonds_accepted": 1, "angle_from_the_leaving_atom": 178}]}, {"point": "intermediate 1", "what": "an adduct", "molecules": "SiH₉N₄Cl + 3 H₂O", "free_energy_at_25_C_kJ_per_mol": {"ωB97M-V": -16.4, "PBE0-D3(BJ)": -18.6, "r²SCAN-D4": -14.6, "LC-ωPBE-D3(BJ)": -19.7, "CCSD(T)": -19.6, "ωB97M-V in C-PCM": -15.4}, "energy_without_thermal_terms_by_ωB97M-V_kJ_per_mol": -82.5, "centre": "Si2", "centre's_charge": 1.63, "centre's_neighbours": [{"atoms": "Si2–N5", "group": "NH₃, which leaves", "length_ang": 1.949, "bond_order": 0.46, "charge": -0.78, "hydrogen_bonds_accepted": 0}, {"atoms": "Si2–N1", "group": "NH₂", "length_ang": 1.752, "bond_order": 0.75, "charge": -1.0, "hydrogen_bonds_accepted": 1, "angle_from_the_leaving_atom": 91}, {"atoms": "Si2–N3", "group": "NH₂", "length_ang": 1.721, "bond_order": 0.83, "charge": -1.04, "hydrogen_bonds_accepted": 0, "angle_from_the_leaving_atom": 92}, {"atoms": "Si2–N4", "group": "NH₂", "length_ang": 1.752, "bond_order": 0.75, "charge": -1.0, "hydrogen_bonds_accepted": 1, "angle_from_the_leaving_atom": 91}, {"atoms": "Si2–Cl6", "group": "Cl", "length_ang": 2.412, "bond_order": 0.47, "charge": -0.63, "hydrogen_bonds_accepted": 0, "angle_from_the_leaving_atom": 179}]}, {"point": "saddle 3", "what": "Between the two ends of its descents, Si2–N5 breaks.", "unstable_mode_per_cm": "110i", "that_mode_mostly_changes": ["Si2–N5"], "free_energy_at_25_C_kJ_per_mol": {"ωB97M-V": 19.4, "PBE0-D3(BJ)": 18.7, "r²SCAN-D4": 22.0, "LC-ωPBE-D3(BJ)": 18.2, "CCSD(T)": 16.8, "ωB97M-V in C-PCM": 26.3}, "energy_without_thermal_terms_by_ωB97M-V_kJ_per_mol": -43.7, "centre": "Si2", "centre's_charge": 1.6, "centre's_neighbours": [{"atoms": "Si2–N5", "group": "NH₃, which leaves", "length_ang": 2.609, "bond_order": 0.16, "charge": -0.82, "hydrogen_bonds_accepted": 0}, {"atoms": "Si2–N1", "group": "NH₂", "length_ang": 1.747, "bond_order": 0.76, "charge": -1.01, "hydrogen_bonds_accepted": 1, "angle_from_the_leaving_atom": 174}, {"atoms": "Si2–N3", "group": "NH₂", "length_ang": 1.724, "bond_order": 0.8, "charge": -1.0, "hydrogen_bonds_accepted": 1, "angle_from_the_leaving_atom": 78}, {"atoms": "Si2–N4", "group": "NH₂", "length_ang": 1.729, "bond_order": 0.8, "charge": -0.99, "hydrogen_bonds_accepted": 1, "angle_from_the_leaving_atom": 77}, {"atoms": "Si2–Cl6", "group": "Cl", "length_ang": 2.137, "bond_order": 0.76, "charge": -0.43, "hydrogen_bonds_accepted": 0, "angle_from_the_leaving_atom": 81}]}, "the products' complex"], "barrier_at_25_C_kJ_per_mol": {"ωB97M-V": 57.6, "PBE0-D3(BJ)": 60.6, "r²SCAN-D4": 58.7, "LC-ωPBE-D3(BJ)": 58.6, "CCSD(T)": 56.4, "ωB97M-V in C-PCM": 67.8}}, "other_minima": [{"point": "intermediate 2", "what": "an adduct", "molecules": "SiH₁₁N₄O⁺ + Cl⁻ + 2 H₂O", "free_energy_at_25_C_kJ_per_mol": {"ωB97M-V": -100.5, "PBE0-D3(BJ)": -98.8, "r²SCAN-D4": -100.6, "LC-ωPBE-D3(BJ)": -103.7, "CCSD(T)": -103.5, "ωB97M-V in C-PCM": -102.3}, "energy_without_thermal_terms_by_ωB97M-V_kJ_per_mol": -176.5, "note": "It's the same molecule as intermediate 4, but for its conformer and any protons away from the centre, with a like group named as the one that leaves. So no saddle need be crossed between them.", "centre": "Si2", "centre's_charge": 1.74, "centre's_neighbours": [{"atoms": "Si2–N5", "group": "NH₂, which leaves", "length_ang": 1.714, "bond_order": 0.84, "charge": -1.04, "hydrogen_bonds_accepted": 0}, {"atoms": "Si2–N1", "group": "NH₃", "length_ang": 1.958, "bond_order": 0.45, "charge": -0.77, "hydrogen_bonds_accepted": 0, "angle_from_the_leaving_atom": 91}, {"atoms": "Si2–N3", "group": "NH₃", "length_ang": 1.986, "bond_order": 0.43, "charge": -0.77, "hydrogen_bonds_accepted": 0, "angle_from_the_leaving_atom": 90}, {"atoms": "Si2–N4", "group": "NH₂", "length_ang": 1.751, "bond_order": 0.74, "charge": -1.01, "hydrogen_bonds_accepted": 1, "angle_from_the_leaving_atom": 125}, {"atoms": "Si2–O8", "group": "OH", "length_ang": 1.671, "bond_order": 0.7, "charge": -0.94, "hydrogen_bonds_accepted": 0, "angle_from_the_leaving_atom": 119}]}, {"point": "intermediate 3", "what": "an adduct", "molecules": "SiH₁₃N₄O₂⁺ + Cl⁻ + H₂O", "free_energy_at_25_C_kJ_per_mol": {"ωB97M-V": -104.7, "PBE0-D3(BJ)": -101.4, "r²SCAN-D4": -104.9, "LC-ωPBE-D3(BJ)": -110.6, "CCSD(T)": -108.4, "ωB97M-V in C-PCM": -99.9}, "energy_without_thermal_terms_by_ωB97M-V_kJ_per_mol": -190.0, "centre": "Si2", "centre's_charge": 1.74, "centre's_neighbours": [{"atoms": "Si2–N5", "group": "NH₂, which leaves", "length_ang": 1.821, "bond_order": 0.65, "charge": -1.0, "hydrogen_bonds_accepted": 1}, {"atoms": "Si2–N1", "group": "NH₃", "length_ang": 1.979, "bond_order": 0.44, "charge": -0.76, "hydrogen_bonds_accepted": 0, "angle_from_the_leaving_atom": 88}, {"atoms": "Si2–N3", "group": "NH₃", "length_ang": 2.002, "bond_order": 0.42, "charge": -0.76, "hydrogen_bonds_accepted": 0, "angle_from_the_leaving_atom": 91}, {"atoms": "Si2–N4", "group": "NH₃", "length_ang": 1.968, "bond_order": 0.44, "charge": -0.75, "hydrogen_bonds_accepted": 0, "angle_from_the_leaving_atom": 89}, {"atoms": "Si2–O7", "group": "OH", "length_ang": 1.737, "bond_order": 0.61, "charge": -0.95, "hydrogen_bonds_accepted": 0, "angle_from_the_leaving_atom": 98}, {"atoms": "Si2–O8", "group": "OH", "length_ang": 1.74, "bond_order": 0.6, "charge": -0.96, "hydrogen_bonds_accepted": 0, "angle_from_the_leaving_atom": 171}]}, {"point": "intermediate 4", "what": "an adduct", "molecules": "SiH₁₁N₄O⁺ + Cl⁻ + 2 H₂O", "free_energy_at_25_C_kJ_per_mol": {"ωB97M-V": -101.2, "PBE0-D3(BJ)": -99.6, "r²SCAN-D4": -101.3, "LC-ωPBE-D3(BJ)": -104.5, "CCSD(T)": -104.3, "ωB97M-V in C-PCM": -103.1}, "energy_without_thermal_terms_by_ωB97M-V_kJ_per_mol": -176.3, "note": "It's the same molecule as intermediate 2, but for its conformer and any protons away from the centre, with a like group named as the one that leaves. So no saddle need be crossed between them.", "centre": "Si2", "centre's_charge": 1.74, "centre's_neighbours": [{"atoms": "Si2–N5", "group": "NH₃, which leaves", "length_ang": 1.986, "bond_order": 0.43, "charge": -0.77, "hydrogen_bonds_accepted": 0}, {"atoms": "Si2–N1", "group": "NH₂", "length_ang": 1.714, "bond_order": 0.84, "charge": -1.04, "hydrogen_bonds_accepted": 0, "angle_from_the_leaving_atom": 90}, {"atoms": "Si2–N3", "group": "NH₃", "length_ang": 1.957, "bond_order": 0.45, "charge": -0.77, "hydrogen_bonds_accepted": 0, "angle_from_the_leaving_atom": 178}, {"atoms": "Si2–N4", "group": "NH₂", "length_ang": 1.751, "bond_order": 0.74, "charge": -1.01, "hydrogen_bonds_accepted": 1, "angle_from_the_leaving_atom": 90}, {"atoms": "Si2–O8", "group": "OH", "length_ang": 1.671, "bond_order": 0.7, "charge": -0.94, "hydrogen_bonds_accepted": 0, "angle_from_the_leaving_atom": 91}]}], "ways_into_side_wells": [{"from": "the reactants' complex", "to": "intermediate 2", "point": "saddle 4", "what": "Between the two ends of its descents, Si2–O8 forms, H14 moves from O7 to N4 and H19 moves from O8 to O7.", "unstable_mode_per_cm": "1193i", "that_mode_mostly_changes": ["N4–H14", "O7–H14"], "free_energy_at_25_C_kJ_per_mol": {"ωB97M-V": 10.1, "PBE0-D3(BJ)": 4.2, "r²SCAN-D4": -0.2, "LC-ωPBE-D3(BJ)": 0.8, "CCSD(T)": 12.3, "ωB97M-V in C-PCM": 6.7}, "energy_without_thermal_terms_by_ωB97M-V_kJ_per_mol": -39.3, "centre": "Si2", "centre's_charge": 1.72, "centre's_neighbours": [{"atoms": "Si2–N5", "group": "NH₂, which leaves", "length_ang": 1.709, "bond_order": 0.84, "charge": -1.04, "hydrogen_bonds_accepted": 0}, {"atoms": "Si2–N1", "group": "NH₃", "length_ang": 1.953, "bond_order": 0.47, "charge": -0.77, "hydrogen_bonds_accepted": 0, "angle_from_the_leaving_atom": 91}, {"atoms": "Si2–N3", "group": "NH₂", "length_ang": 1.709, "bond_order": 0.85, "charge": -1.03, "hydrogen_bonds_accepted": 0, "angle_from_the_leaving_atom": 129}, {"atoms": "Si2–N4", "group": "NH₂", "length_ang": 1.806, "bond_order": 0.62, "charge": -0.93, "hydrogen_bonds_accepted": 1, "angle_from_the_leaving_atom": 113}, {"atoms": "Si2–O8", "group": "OH₂", "length_ang": 1.931, "bond_order": 0.39, "charge": -0.72, "hydrogen_bonds_accepted": 1, "angle_from_the_leaving_atom": 90}], "other_changing_bonds": [{"atoms": "N4–H14", "length_ang": 1.334, "bond_order": 0.4}, {"atoms": "O7–H14", "length_ang": 1.19, "bond_order": 0.46}, {"atoms": "O7–H19", "length_ang": 1.337, "bond_order": 0.32}, {"atoms": "O8–H19", "length_ang": 1.115, "bond_order": 0.52}]}, {"from": "intermediate 2", "to": "intermediate 3", "point": "saddle 5", "what": "Between the two ends of its descents, Si2–O8 forms, H20 moves from O8 to O9 and H24 moves from O9 to N3.", "unstable_mode_per_cm": "116i", "that_mode_mostly_changes": ["Si2–O8", "O9–H24"], "free_energy_at_25_C_kJ_per_mol": {"ωB97M-V": 13.1, "PBE0-D3(BJ)": 10.0, "r²SCAN-D4": 5.3, "LC-ωPBE-D3(BJ)": 6.0, "CCSD(T)": 14.8, "ωB97M-V in C-PCM": 19.0}, "energy_without_thermal_terms_by_ωB97M-V_kJ_per_mol": -60.3, "centre": "Si2", "centre's_charge": 1.74, "centre's_neighbours": [{"atoms": "Si2–N5", "group": "NH₂, which leaves", "length_ang": 1.725, "bond_order": 0.85, "charge": -1.02, "hydrogen_bonds_accepted": 0}, {"atoms": "Si2–N1", "group": "NH₃", "length_ang": 1.977, "bond_order": 0.46, "charge": -0.77, "hydrogen_bonds_accepted": 0, "angle_from_the_leaving_atom": 89}, {"atoms": "Si2–N3", "group": "NH₃", "length_ang": 1.862, "bond_order": 0.58, "charge": -0.81, "hydrogen_bonds_accepted": 0, "angle_from_the_leaving_atom": 157}, {"atoms": "Si2–N4", "group": "NH₃", "length_ang": 1.884, "bond_order": 0.51, "charge": -0.78, "hydrogen_bonds_accepted": 0, "angle_from_the_leaving_atom": 105}, {"atoms": "Si2–O7", "group": "OH", "length_ang": 1.701, "bond_order": 0.67, "charge": -0.93, "hydrogen_bonds_accepted": 0, "angle_from_the_leaving_atom": 96}, {"atoms": "Si2–O8", "group": "OH₂", "length_ang": 2.798, "bond_order": 0.09, "charge": -0.83, "hydrogen_bonds_accepted": 0, "angle_from_the_leaving_atom": 81}], "other_changing_bonds": [{"atoms": "N3–H24", "length_ang": 1.123, "bond_order": 0.63}, {"atoms": "O9–H24", "length_ang": 1.474, "bond_order": 0.24}]}], "net_reaction": {"about": "That bond's reaction with the neutral reagent, between separate molecules in the continuum with no explicit water, each at 1 mol/L but for water, which is pure. Against eight measured equilibria, ωB97M-V's net reactions are 28 kJ/mol (109%) too favourable for the four in which HF replaces a borate's OH, and 6 (47%) off on average for the rest.", "smiles": "Cl + N[Si](N)(N)N >> N + N[Si](N)(N)Cl", "free_energy_at_25_C_kJ_per_mol": {"ωB97M-V": -56.3, "PBE0-D3(BJ)": -59.8, "r²SCAN-D4": -58.8, "LC-ωPBE-D3(BJ)": -56.0, "CCSD(T)": -54.5, "ωB97M-V in C-PCM": -54.1}, "energy_without_thermal_terms_by_ωB97M-V_kJ_per_mol": -55.7}, "other_saddles_or_held_points": {"about": "These are the structures' own B3LYP-D4 energies, with no thermal terms, above the reactants' complex. None is on the paths above.", "list": [{"between": ["intermediate 4", "a side reaction's product"], "is_a_saddle": true, "energy_kJ_per_mol": 9.2, "changing_bonds_ang": ["Si–N 2.56"]}, {"between": ["the reactants' complex", "an adduct"], "is_a_saddle": true, "energy_kJ_per_mol": 34.8, "changing_bonds_ang": ["Si–O 2.32"]}, {"between": ["intermediate 4", "an adduct"], "is_a_saddle": true, "energy_kJ_per_mol": 47.2, "changing_bonds_ang": ["N–H 1.26", "Si–Cl 2.48", "O–H 1.26"]}, {"between": ["intermediate 2", "an adduct"], "is_a_saddle": true, "energy_kJ_per_mol": 49.1, "changing_bonds_ang": ["N–H 1.54", "O–H 1.28", "O–H 1.07", "O–H 1.16"]}, {"between": ["intermediate 4", "an adduct"], "is_a_saddle": true, "energy_kJ_per_mol": 49.3, "changing_bonds_ang": ["N–H 1.53", "O–H 1.07", "O–H 1.16", "O–H 1.27"]}, {"between": ["intermediate 4", "an adduct"], "is_a_saddle": true, "energy_kJ_per_mol": 60.8, "changing_bonds_ang": ["N–H 1.29", "O–H 1.23", "O–H 1.41", "O–H 1.07"]}, {"between": ["the products' complex", "an adduct"], "is_a_saddle": true, "energy_kJ_per_mol": 75.9, "changing_bonds_ang": ["N–H 1.09", "Si–N 2.81", "Si–Cl 2.42"]}]}, "starts_in_the_search": 25882, "doubts": ["Some of these results are doubtful; see the notes after them."], "series": ["Si–NH₂, with NH₂ or OH on the centre, in which what changes is the number of OH groups on the centre", "Si–NH₂, with NH₂ or F on the centre, in which what changes is the number of F groups on the centre", "Si–NH₂, with NH₂ or NHSiH₃ on the centre, in which what changes is the number of NHSiH₃ groups on the centre", "Si(NH₂)₃ bound to N, in which what changes is the group that leaves", "Si(NH₂)₃–NH₂ with each etchant"], "structures_ang": {"the separate cluster": ["N -1.198 -1.166 0.421", "Si 0.000 -0.001 -0.001", "N 0.064 1.573 0.702", "N -0.334 0.322 -1.661", "N 1.466 -0.730 0.536", "H -1.166 -1.616 1.333", "H -2.162 -1.032 0.125", "H -0.646 2.262 0.464", "H 0.356 1.682 1.670", "H -0.529 -0.448 -2.296", "H 0.169 1.063 -2.143", "H 2.333 -0.197 0.517", "H 1.647 -1.711 0.332"], "the reactants' complex": ["N -2.346 0.008 1.405", "Si -1.461 0.786 0.201", "N -1.093 -0.380 -1.005", "N -2.165 2.300 -0.109", "N 0.242 1.271 0.697", "Cl 1.665 1.386 -2.146", "O 2.878 -1.444 -1.602", "O 0.758 -2.369 -0.060", "O 1.335 -0.907 2.163", "H -2.828 0.512 2.144", "H -2.243 -0.983 1.608", "H -0.448 -0.072 -1.740", "H -1.881 -0.874 -1.425", "H -3.162 2.369 -0.305", "H -1.649 3.032 -0.594", "H 0.268 2.137 1.247", "H 0.842 1.417 -0.151", "H 2.530 -0.545 -1.823", "H 1.526 -2.135 -0.631", "H 2.996 -1.881 -2.459", "H 1.185 -1.532 1.405", "H 0.049 -1.750 -0.365", "H 2.297 -0.872 2.275", "H 0.706 0.525 1.270"], "saddle 1": ["N -0.586 -0.479 -1.316", "Si 1.129 -0.321 -1.185", "N 1.535 1.125 -0.327", "N 1.911 -1.824 -1.045", "N 0.666 -0.986 1.505", "Cl 1.811 0.253 -3.152", "O -0.710 2.783 0.078", "O -2.340 -1.191 0.756", "O -2.035 1.289 2.058", "H -1.073 0.394 -1.527", "H -0.881 -1.179 -1.999", "H 2.252 1.706 -0.761", "H 1.750 1.010 0.662", "H 1.971 -2.304 -0.153", "H 2.686 -2.054 -1.662", "H 0.198 -1.893 1.569", "H 0.024 -0.306 1.916", "H 1.479 -1.035 2.123", "H 0.082 2.214 -0.126", "H -1.223 2.799 -0.744", "H -3.188 -1.248 0.290", "H -1.673 -0.985 0.044", "H -2.196 0.416 1.638", "H -1.589 1.816 1.357"], "the products' complex": ["N 0.726 -1.723 -2.160", "Si -0.235 -1.517 -0.493", "N 1.193 -1.803 0.449", "N -0.764 0.054 -0.917", "N -1.155 3.364 0.428", "Cl -1.496 -1.308 1.593", "O 2.261 0.792 1.135", "O -1.189 -2.818 -0.914", "O -0.152 1.618 2.326", "H 1.496 -1.053 -2.269", "H 1.137 -2.659 -2.256", "H 1.939 -2.356 0.026", "H 1.059 -2.100 1.413", "H -1.193 0.660 -0.226", "H 1.957 -0.102 0.843", "H -2.080 3.106 0.075", "H -1.240 4.314 0.797", "H -0.538 3.422 -0.387", "H 1.461 1.159 1.577", "H -0.541 2.237 1.637", "H -1.866 -3.049 -0.261", "H -0.279 0.591 -1.632", "H 0.108 -1.597 -2.969", "H -0.610 0.767 2.184"], "saddle 2": ["N -0.417 -0.430 1.229", "Si 1.060 -0.385 0.320", "N 0.968 0.580 -1.112", "N 2.505 -0.855 1.096", "N 0.778 -2.047 -0.560", "Cl 1.476 2.062 1.532", "O -1.377 3.146 0.472", "O -2.709 -0.921 -0.307", "O -1.719 1.333 -1.662", "H -0.429 -1.161 1.944", "H -0.646 0.449 1.693", "H 1.375 1.511 -1.032", "H 1.304 0.142 -1.972", "H 3.113 -1.554 0.673", "H 3.036 -0.167 1.622", "H 0.659 -2.821 0.105", "H 1.552 -2.318 -1.180", "H -3.476 -0.783 0.269", "H -1.558 2.538 -0.281", "H -0.505 2.853 0.810", "H -1.914 -0.780 0.281", "H -0.070 -2.031 -1.139", "H -0.778 1.050 -1.531", "H -2.227 0.589 -1.269"], "intermediate 1": ["N -0.388 1.175 1.139", "Si 0.092 1.171 -0.546", "N 0.894 2.497 -1.294", "N -0.395 -0.221 -1.493", "N 1.787 0.326 -0.085", "Cl -2.032 2.167 -1.108", "O -2.163 -2.087 -0.407", "O 1.408 -2.204 1.325", "O -1.100 -1.383 2.053", "H 0.361 1.370 1.806", "H -1.176 1.781 1.359", "H 0.379 3.329 -1.562", "H 1.875 2.697 -1.116", "H -0.999 0.009 -2.280", "H 0.364 -0.811 -1.838", "H 2.348 0.898 0.555", "H 1.665 -0.597 0.379", "H -0.888 -0.452 1.762", "H -3.053 -1.749 -0.586", "H -1.543 -1.397 -0.784", "H 0.487 -1.999 1.630", "H 1.308 -2.951 0.716", "H 2.374 0.165 -0.910", "H -1.605 -1.736 1.286"], "saddle 3": ["N 0.082 2.251 0.609", "Si -0.428 0.627 1.003", "N 1.112 -0.130 1.172", "N -1.491 0.300 -0.319", "N -1.068 -1.876 1.367", "Cl -1.481 0.807 2.854", "O -0.456 -1.262 -2.434", "O 1.642 2.063 -1.797", "O 2.102 -0.753 -1.456", "H -0.666 2.925 0.438", "H 0.742 2.682 1.258", "H 1.189 -0.984 1.717", "H 1.873 0.503 1.423", "H -1.803 1.135 -0.819", "H -2.296 -0.298 -0.142", "H -0.720 -2.491 0.628", "H -0.819 -0.729 -1.676", "H 1.883 1.112 -1.786", "H 1.087 2.166 -0.982", "H -0.773 -2.164 -2.279", "H 1.275 -1.038 -1.907", "H 1.801 -0.605 -0.526", "H -2.082 -2.003 1.404", "H -0.704 -2.238 2.252"], "intermediate 2": ["N -1.398 -0.013 1.442", "Si 0.439 -0.156 0.780", "N 2.288 -0.252 0.061", "N -0.051 -1.394 -0.356", "N 1.026 -0.463 2.361", "Cl 1.722 1.839 -2.492", "O -0.897 0.009 -2.650", "O 0.301 1.426 0.260", "O -2.961 0.763 -0.961", "H -2.032 0.242 0.663", "H -1.486 0.731 2.141", "H 2.698 -1.191 0.079", "H 2.322 0.086 -0.914", "H -0.588 -0.554 -1.889", "H 0.659 -2.043 -0.694", "H -3.096 1.722 -0.959", "H 0.427 -0.576 3.173", "H 1.997 -0.667 2.579", "H -0.891 -1.931 -0.141", "H -2.252 0.606 -1.631", "H 0.776 1.670 -0.567", "H 2.924 0.356 0.586", "H -0.164 0.656 -2.748", "H -1.763 -0.867 1.875"], "intermediate 3": ["N 0.402 1.301 -0.716", "Si -0.369 0.114 0.667", "N -2.064 1.146 0.402", "N 1.334 -0.851 0.861", "N -0.813 -1.033 -0.676", "Cl 3.487 0.362 -1.322", "O -1.069 -0.778 1.982", "O 0.208 1.335 1.764", "O 1.197 -1.565 -2.534", "H 0.355 2.284 -0.432", "H -0.076 1.224 -1.618", "H -2.077 1.982 0.993", "H -2.867 0.575 0.685", "H 2.102 -0.523 0.249", "H 1.225 -1.851 0.669", "H -1.069 -1.967 -0.353", "H 0.477 -1.372 -1.861", "H -1.583 -0.728 -1.274", "H -1.594 -1.546 1.721", "H 1.950 -1.011 -2.243", "H 0.025 1.106 2.685", "H 1.675 -0.772 1.822", "H 1.401 1.108 -0.915", "H -2.256 1.458 -0.555"], "intermediate 4": ["N 2.451 0.837 0.369", "Si 0.821 0.335 0.202", "N 1.288 -0.834 -1.296", "N -0.376 1.148 -0.784", "N 0.298 1.474 1.743", "Cl -2.279 -0.448 2.674", "O -2.729 -0.376 -0.490", "O 0.306 -1.030 1.018", "O -1.255 -2.230 -1.925", "H 2.768 1.531 1.038", "H -1.849 -1.672 -1.366", "H 1.672 -0.348 -2.113", "H 1.981 -1.537 -1.021", "H -0.257 1.118 -1.797", "H -1.947 0.228 -0.618", "H 0.352 2.481 1.559", "H 0.892 1.293 2.559", "H -0.665 1.261 2.048", "H -2.744 -0.502 0.484", "H 0.449 -1.358 -1.607", "H -0.465 -0.929 1.620", "H -0.646 2.096 -0.526", "H 3.193 0.563 -0.269", "H -1.258 -3.101 -1.500"], "saddle 4": ["N -0.561 -1.695 1.697", "Si -0.422 -0.572 0.105", "N 0.369 -1.822 -0.750", "N 0.618 0.632 0.958", "N -2.090 -0.207 0.181", "Cl -0.728 0.497 4.043", "O 0.180 2.674 -0.413", "O -0.241 0.543 -1.461", "O 2.369 0.448 -2.668", "H -1.276 -2.426 1.616", "H -0.785 -1.122 2.537", "H -0.906 0.446 -2.161", "H 0.466 -2.770 -0.400", "H 0.478 1.814 0.355", "H 0.353 0.734 1.951", "H -2.726 -0.592 0.873", "H 1.474 0.476 -2.275", "H -2.557 0.425 -0.461", "H -0.119 1.611 -1.166", "H 2.542 1.362 -2.939", "H 1.002 3.074 -0.737", "H 1.612 0.386 0.937", "H 0.321 -2.174 1.909", "H 0.626 -1.743 -1.729"], "saddle 5": ["N -0.240 1.250 -0.950", "Si -0.656 -0.181 0.349", "N 1.184 -0.193 0.632", "N -1.077 1.143 1.622", "N -2.129 -0.466 -0.501", "Cl 1.454 3.057 1.203", "O -0.762 -1.534 1.374", "O 0.320 -1.787 -1.724", "O 2.636 -0.705 -1.458", "H 0.414 1.958 -0.571", "H 0.192 0.860 -1.795", "H 1.429 -0.873 1.357", "H -1.632 -1.950 1.451", "H -1.971 1.599 1.406", "H -0.357 1.896 1.686", "H -2.567 -1.382 -0.436", "H -1.071 1.763 -1.262", "H -1.175 0.737 2.560", "H 0.311 -2.666 -1.319", "H 1.293 -1.489 -1.703", "H -2.318 -0.061 -1.414", "H 1.511 0.731 0.966", "H 3.373 -1.286 -1.222", "H 1.837 -0.421 -0.252"]}, "notes_on_the_results": {"doubts": ["A side branch leads to intermediate 2 and intermediate 4, with another of the molecules bound to the centre. By a scan on the learned potential, with ωB97M-V's energy at its top, breaking the named bond from there, or one like it, is easier than returning to the path. That rival reaction may well be the main one, and the barrier leaves its branch out."]}, "run_times": ["search by a learned potential (OrbMol-v2) plus a model of solvation, 3 runs (24 atoms): 563 to 1,094 s each on 32 vCPUs (AMD EPYC, Intel Xeon).", "convergence of saddles, with the descents to their ends, by B3LYP-D4 in C-PCM water, in PySCF, 22 runs (24 atoms): 194 to 780 s each on 8 vCPUs (AMD EPYC, Intel Xeon).", "relaxation of the lowest candidates by B3LYP-D4 in C-PCM water, in PySCF, 10 runs (24 atoms): 268 to 482 s each on 8 vCPUs (AMD EPYC, Intel Xeon).", "vibrations by B3LYP-D4 in C-PCM water, in PySCF, 11 runs (24 atoms): 430 to 736 s each on 16 vCPUs (AMD EPYC, Intel Xeon).", "def2-TZVPD single points in PySCF, in four functionals in SMD water, and in ωB97M-V also in C-PCM and a vacuum, 17 runs (2 to 24 atoms): 9 to 677 s each on 4 vCPUs (AMD EPYC, Intel Xeon).", "search by a learned potential (OrbMol-v2) plus a model of solvation, 5 runs (11 to 13 atoms): 23 to 195 s each on 16 vCPUs (AMD EPYC, Intel Xeon).", "relaxation of the lowest candidates by B3LYP-D4 in C-PCM water, in PySCF, 5 runs (2 to 13 atoms): 16 to 324 s each on 4 vCPUs (AMD EPYC, Intel Xeon).", "vibrations by B3LYP-D4 in C-PCM water, in PySCF, 5 runs (2 to 13 atoms): 7 to 189 s each on 4 vCPUs (AMD EPYC).", "search by a learned potential (OrbMol-v2) plus a model of solvation, 2 runs (2 to 4 atoms): 9 to 14 s each on 4 vCPUs (AMD EPYC)."]}